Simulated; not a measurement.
{"material": "amorphous HfMgO₃ on Ge₇Sn", "family": "amorphous insulators on silicon, germanium and other cubic channels", "design": {"channel": "Ge7Sn", "host": "Mg", "guest": "Hf", "share": 0.5, "nitrogen": 0}, "what": "one cell of amorphous HfMgO₃", "formula": "Hf22Mg22O66", "method": "Quenched from the melt with the learned potential PET-MAD, which also gave the vibrations, and relaxed with its cell in r²SCAN (our DFT code). The gap with vibrations is from one snapshot, so its difference from the gap at rest is noisy. A gap is at Γ. It passes over one filled level for every 20 anions, and up to as many empty ones that are spread over fewer than ten atoms. The optical permittivity is from r²SCAN in VASP.", "check_against_measurements": {"summary": "This method failed its check, against internal photoemission from one group on 12 channels and photoemission from seven groups on silicon. Between channels, a change in the insulator's conduction edge over the channel's valence edge was 0.68 eV off (root mean square), where 0.5 was allowed and predicting no change gives 0.70. A change of insulator was 0.69 eV off for electrons, against 0.64, and 0.87 for holes, against 0.92. Without silica, both were about twice as far off as predicting no change. Against internal photoemission, the conduction edges of insulators other than silica lay 0.5 eV too low on silicon, on average, and 0.5 eV too high on germanium. Barriers for holes were 0.7 eV too high on average, and Al₂O₃'s and HfO₂'s on silicon 0.9 to 2.3 eV too high. Nine of the alloy channels weren't compared, SiGe among them. The channel's gap, which the barrier for electrons subtracts, is unchecked, as are the density, the permittivity and the bonds.", "properties": {}}, "caveats": ["By our own rule, a cell is partly crystallised if its cations' strongest Bragg peak is over half a perfect crystal's. Glassy ones have 0.15 to 0.4 of it, and some lie between.", "The hybrid's gaps of these glasses can miss those of real films by about 2 eV either way. Silica's is 9.9 eV against a measured 8.9 (Afanas'ev and Stesmans, 2000)."], "quench_ps": 13.8, "partly_crystallised": false, "density_g_cm3": 6.991, "optical_permittivity_zz": 3.63, "gap_ev": {"r2scan": 4.486, "hse06": 5.504, "dielectric_dependent_pbe0": 6.486, "dielectric_dependent_pbe0_with_vibrations": 6.155}, "cations": {"Hf": {"anions_around": 6.227, "median_bond_angstrom": 2.112}, "Mg": {"anions_around": 4.909, "median_bond_angstrom": 2.039}}, "largest_force_left_ev_angstrom": 0.063, "structure_from_learned_potential": {"lattice_angstrom": [[10.96, 0.0, 0.0], [0.0, 10.96, 0.0], [0.0, 0.0, 10.96]], "sites_fractional": [["O", 0.1832, 0.2519, 0.9611], ["O", 0.4103, 0.8521, 0.7297], ["O", 0.9454, 0.9792, 0.7573], ["Mg", 0.6522, 0.7961, 0.2455], ["O", 0.5728, 0.0015, 0.8356], ["Hf", 0.8858, 0.9288, 0.0986], ["O", 0.6935, 0.9495, 0.1497], ["O", 0.0992, 0.5252, 0.0212], ["O", 0.9306, 0.5877, 0.5912], ["Mg", 0.7013, 0.4367, 0.8942], ["O", 0.528, 0.1778, 0.3816], ["Hf", 0.6882, 0.7552, 0.5043], ["O", 0.4458, 0.4319, 0.9851], ["O", 0.4891, 0.1189, 0.6163], ["Hf", 0.4981, 0.6085, 0.0593], ["O", 0.9209, 0.2641, 0.9904], ["Hf", 0.3869, 0.0356, 0.7585], ["Mg", 0.5896, 0.1942, 0.7873], ["Hf", 0.25, 0.2372, 0.2854], ["Hf", 0.7741, 0.1774, 0.0399], ["Hf", 0.2976, 0.7649, 0.6209], ["O", 0.3177, 0.3537, 0.6562], ["O", 0.2988, 0.198, 0.4559], ["Hf", 0.8795, 0.169, 0.594], ["O", 0.0436, 0.9787, 0.0097], ["O", 0.558, 0.3516, 0.6852], ["O", 0.7706, 0.8614, 0.3768], ["O", 0.387, 0.4378, 0.4202], ["O", 0.9868, 0.9144, 0.2529], ["O", 0.8912, 0.1052, 0.1695], ["O", 0.3147, 0.5862, 0.0996], ["Hf", 0.017, 0.3948, 0.3329], ["O", 0.2814, 0.9857, 0.9156], ["O", 0.0778, 0.2253, 0.3609], ["O", 0.459, 0.7677, 0.9588], ["O", 0.5788, 0.4796, 0.1882], ["Mg", 0.1515, 0.6345, 0.1656], ["Mg", 0.9507, 0.4342, 0.9558], ["Mg", 0.7993, 0.6779, 0.9908], ["O", 0.171, 0.7699, 0.9104], ["Mg", 0.9884, 0.8916, 0.5947], ["O", 0.7092, 0.6327, 0.3451], ["O", 0.0432, 0.2432, 0.6547], ["O", 0.8296, 0.8097, 0.6362], ["O", 0.2637, 0.4623, 0.8579], ["Mg", 0.1411, 0.9471, 0.1919], ["O", 0.7788, 0.0072, 0.9483], ["Hf", 0.5923, 0.902, 0.9956], ["Mg", 0.5303, 0.719, 0.7818], ["O", 0.6569, 0.2154, 0.1789], ["O", 0.0317, 0.5946, 0.3036], ["O", 0.2091, 0.0946, 0.7192], ["O", 0.576, 0.5645, 0.8698], ["Mg", 0.7038, 0.43, 0.6015], ["Hf", 0.5917, 0.0341, 0.4828], ["O", 0.6718, 0.6149, 0.6222], ["Mg", 0.5586, 0.067, 0.2196], ["Hf", 0.7566, 0.9448, 0.7594], ["Hf", 0.1165, 0.9408, 0.8362], ["O", 0.8056, 0.4567, 0.7547], ["O", 0.6496, 0.2744, 0.9397], ["O", 0.1706, 0.6169, 0.66], ["Mg", 0.3343, 0.13, 0.019], ["Mg", 0.7617, 0.5175, 0.1992], ["O", 0.2631, 0.6677, 0.4492], ["Mg", 0.2764, 0.4963, 0.5508], ["O", 0.3706, 0.2742, 0.1422], ["O", 0.9442, 0.6549, 0.8643], ["O", 0.7106, 0.7812, 0.8467], ["Mg", 0.1447, 0.1396, 0.5333], ["Hf", 0.1842, 0.2884, 0.7775], ["O", 0.0519, 0.4251, 0.7988], ["O", 0.8474, 0.3834, 0.2776], ["Hf", 0.122, 0.6024, 0.8464], ["O", 0.9857, 0.0472, 0.5073], ["O", 0.7415, 0.1252, 0.7025], ["O", 0.4798, 0.6893, 0.2378], ["Hf", 0.076, 0.6357, 0.4865], ["Hf", 0.3745, 0.8015, 0.3495], ["Mg", 0.9179, 0.7559, 0.3055], ["Hf", 0.8248, 0.6413, 0.7253], ["Hf", 0.4395, 0.4551, 0.7895], ["Hf", 0.5335, 0.5451, 0.3605], ["O", 0.8472, 0.3335, 0.5321], ["O", 0.4658, 0.0046, 0.0789], ["O", 0.6286, 0.9022, 0.6054], ["Mg", 0.9712, 0.4165, 0.6389], ["Hf", 0.4557, 0.2894, 0.5171], ["O", 0.7561, 0.1158, 0.4441], ["O", 0.0995, 0.4445, 0.4911], ["Mg", 0.54, 0.3237, 0.0951], ["O", 0.5237, 0.9285, 0.3422], ["O", 0.4074, 0.196, 0.8502], ["O", 0.2016, 0.1066, 0.1692], ["O", 0.1647, 0.3886, 0.2131], ["Hf", 0.2649, 0.4152, 0.0445], ["Mg", 0.7146, 0.276, 0.3488], ["O", 0.5064, 0.7066, 0.4646], ["O", 0.32, 0.8966, 0.4928], ["O", 0.613, 0.3967, 0.4475], ["Mg", 0.0514, 0.1626, 0.0633], ["O", 0.007, 0.7909, 0.4551], ["O", 0.2518, 0.8129, 0.1982], ["Mg", 0.8868, 0.0199, 0.3547], ["Mg", 0.3067, 0.8326, 0.0151], ["O", 0.4053, 0.6047, 0.6912], ["O", 0.6478, 0.7246, 0.0786], ["O", 0.7992, 0.5041, 0.0251], ["O", 0.1447, 0.8521, 0.677], ["O", 0.8845, 0.7491, 0.126]]}, "structure_after_r2scan": {"lattice_angstrom": [[10.931, 0.031, 0.321], [0.031, 11.025, -0.219], [0.321, -0.219, 10.888]], "sites_fractional": [["O", 0.181, 0.2532, 0.9628], ["O", 0.4122, 0.8429, 0.7313], ["O", 0.9498, 0.9677, 0.7628], ["Mg", 0.6416, 0.7961, 0.2505], ["O", 0.5776, 0.0003, 0.839], ["Hf", 0.8758, 0.9376, 0.1052], ["O", 0.6853, 0.9454, 0.1524], ["O", 0.0969, 0.5333, 0.0264], ["O", 0.9377, 0.5952, 0.5923], ["Mg", 0.7088, 0.4395, 0.8918], ["O", 0.5511, 0.1696, 0.3826], ["Hf", 0.6726, 0.7511, 0.5147], ["O", 0.4413, 0.4281, 0.9876], ["O", 0.4976, 0.1141, 0.6102], ["Hf", 0.4936, 0.6057, 0.0641], ["O", 0.9253, 0.264, 0.9789], ["Hf", 0.4031, 0.0299, 0.7587], ["Mg", 0.5965, 0.1958, 0.7784], ["Hf", 0.2315, 0.24, 0.2867], ["Hf", 0.7734, 0.1828, 0.0262], ["Hf", 0.3142, 0.7496, 0.6153], ["O", 0.3194, 0.3401, 0.6587], ["O", 0.2992, 0.1868, 0.4429], ["Hf", 0.8992, 0.176, 0.5852], ["O", 0.0392, 0.9774, 0.0082], ["O", 0.5621, 0.3459, 0.6778], ["O", 0.7434, 0.8679, 0.387], ["O", 0.3824, 0.4278, 0.4248], ["O", 0.9796, 0.9328, 0.2543], ["O", 0.8841, 0.1183, 0.1624], ["O", 0.3104, 0.5836, 0.1129], ["Hf", 0.9921, 0.3984, 0.347], ["O", 0.2825, 0.9861, 0.9144], ["O", 0.0484, 0.2249, 0.3455], ["O", 0.4621, 0.7615, 0.9625], ["O", 0.5693, 0.4799, 0.1905], ["Mg", 0.1434, 0.6372, 0.1721], ["Mg", 0.9575, 0.4337, 0.9685], ["Mg", 0.8077, 0.6787, 0.0009], ["O", 0.1763, 0.77, 0.9102], ["Mg", 0.9922, 0.8909, 0.5936], ["O", 0.6943, 0.6335, 0.3537], ["O", 0.0377, 0.2469, 0.672], ["O", 0.8269, 0.809, 0.6312], ["O", 0.2627, 0.4581, 0.8618], ["Mg", 0.1326, 0.9476, 0.1688], ["O", 0.7775, 0.0087, 0.9506], ["Hf", 0.5936, 0.896, 0.9969], ["Mg", 0.5312, 0.7072, 0.7853], ["O", 0.6464, 0.2145, 0.1662], ["O", 0.0218, 0.5895, 0.31], ["O", 0.2181, 0.0868, 0.721], ["O", 0.5761, 0.5579, 0.8746], ["Mg", 0.7061, 0.4343, 0.5933], ["Hf", 0.6236, 0.0228, 0.4676], ["O", 0.6654, 0.62, 0.6364], ["Mg", 0.5471, 0.0684, 0.2181], ["Hf", 0.7602, 0.9477, 0.758], ["Hf", 0.1218, 0.9359, 0.8316], ["O", 0.8057, 0.4635, 0.7434], ["O", 0.655, 0.2791, 0.9306], ["O", 0.1813, 0.6119, 0.6576], ["Mg", 0.3323, 0.1296, 0.0193], ["Mg", 0.7518, 0.5196, 0.2025], ["O", 0.2657, 0.6745, 0.4341], ["Mg", 0.2624, 0.4718, 0.5588], ["O", 0.3622, 0.2742, 0.1464], ["O", 0.945, 0.6613, 0.8633], ["O", 0.7108, 0.785, 0.8501], ["Mg", 0.2015, 0.059, 0.537], ["Hf", 0.1795, 0.2835, 0.7789], ["O", 0.0525, 0.4323, 0.8031], ["O", 0.8352, 0.3852, 0.2685], ["Hf", 0.1247, 0.6031, 0.8478], ["O", 0.0133, 0.0473, 0.5101], ["O", 0.7585, 0.1249, 0.6973], ["O", 0.4736, 0.6903, 0.2495], ["Hf", 0.0827, 0.6392, 0.4807], ["Hf", 0.361, 0.8151, 0.3417], ["Mg", 0.9085, 0.7822, 0.3172], ["Hf", 0.8245, 0.6492, 0.7285], ["Hf", 0.4416, 0.4481, 0.7926], ["Hf", 0.5169, 0.545, 0.3671], ["O", 0.869, 0.3438, 0.5175], ["O", 0.4581, 0.9993, 0.0796], ["O", 0.6285, 0.9112, 0.6087], ["Mg", 0.9734, 0.4242, 0.6453], ["Hf", 0.4603, 0.2786, 0.5139], ["O", 0.781, 0.1239, 0.4342], ["O", 0.1028, 0.4444, 0.4895], ["Mg", 0.5326, 0.3227, 0.0912], ["O", 0.5141, 0.9303, 0.3405], ["O", 0.4169, 0.1904, 0.8533], ["O", 0.193, 0.1076, 0.1662], ["O", 0.1498, 0.3888, 0.2162], ["Hf", 0.258, 0.4152, 0.0504], ["Mg", 0.7083, 0.2708, 0.3341], ["O", 0.4891, 0.7137, 0.4863], ["O", 0.3057, 0.9064, 0.4982], ["O", 0.6098, 0.4003, 0.444], ["Mg", 0.0474, 0.1663, 0.0614], ["O", 0.0155, 0.7933, 0.448], ["O", 0.2475, 0.8214, 0.1945], ["Mg", 0.9394, 0.0834, 0.3373], ["Mg", 0.3108, 0.8389, 0.0077], ["O", 0.4089, 0.5945, 0.6997], ["O", 0.6452, 0.7192, 0.0826], ["O", 0.7999, 0.506, 0.026], ["O", 0.149, 0.8415, 0.6709], ["O", 0.881, 0.7594, 0.1377]]}, "run_times": ["r²SCAN and HSE06 on the channel's crystal in our DFT code (8 atoms): 55 s on 16 vCPUs (Intel Xeon).", "melt, quench and vibrations of the glass with PET-MAD, 6 runs (110 atoms): 1,648 to 2,528 s each on 4 vCPUs (AMD EPYC).", "r²SCAN relaxation of the glass in our DFT code, 6 runs (110 atoms): 123 to 495 s each on 16 vCPUs (AMD EPYC, Intel Xeon).", "levels of the glass in our DFT code, once with HSE06 and twice with dielectric-dependent PBE0, 6 runs (110 atoms): 381 to 506 s each on 16 vCPUs (AMD EPYC).", "melt and quench of the insulator on the channel with PET-MAD, 10 runs (244 atoms): 946 to 1,905 s each on 16 vCPUs (AMD EPYC, Intel Xeon).", "r²SCAN relaxation of the stack in our DFT code, 10 runs (244 atoms): 389 to 676 s each on 16 vCPUs (AMD EPYC, Intel Xeon)."]}